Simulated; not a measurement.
{"formula": "Cu2OCl2", "space_group": "Fddd", "property": "magnetic ground state among collinear orders", "method": {"name": "r²SCAN+U (U = 3 eV on Cu)", "program": "dft", "known_error": "It can choose the wrong order, or give one to a crystal that really has none, and on three antiferromagnets of divalent Cu in our tests, r²SCAN with a U made the strongest coupling 1.3 to 1.9 times the measured one. Its competing phases and elements may have used one too. Put on one zero, their energies agreed within 0.13 meV per atom in nine of ten, but about one magnetic run in fifty ended in another state."}, "notes": ["The moments are spins alone, and a site's is that within a sphere whose radius is about 0.4 of its atom's shortest bond.", "In our tests on five chlorides and bromides, the gap in r²SCAN with a U was up to 1.5 eV too narrow."], "caution": "Some of these results are doubtful; see the notes after them.", "values": {"magnetic_order": "antiferromagnetic", "kind_of_order_is_decided_in_this_method": true, "net_moment_μB_per_formula_unit": 0.0, "site_moments_μB": {"Cu": [0.62, -0.62], "Cl": [0.13, -0.13, 0.0]}, "list_of_orders": [{"order": "the ground state's order (spins opposed in half of the Cu–Cu pairs at 3.05 Å and half at 3.12 Å)", "energy_meV_per_magnetic_atom": -12.2}, {"order": "spins opposed in none of the Cu–Cu pairs at 3.05 Å and all at 3.12 Å", "energy_meV_per_magnetic_atom": -9.1}, {"order": "spins opposed in half of the Cu–Cu pairs at 3.05 Å and all at 3.12 Å", "energy_meV_per_magnetic_atom": -5.0}, {"order": "spins opposed in half of the Cu–Cu pairs at 3.05 Å and none at 3.12 Å", "energy_meV_per_magnetic_atom": -4.9}, {"order": "parallel spins", "energy_meV_per_magnetic_atom": 0}, {"order": "spins opposed in all of the Cu–Cu pairs at 3.05 Å and none at 3.12 Å", "energy_meV_per_magnetic_atom": 1.8}]}, "structure": {"origin_choice": 2, "cell": {"a": 7.608, "b": 9.529, "c": 9.73}, "sites": [["Cu", "16c", 0, 0, 0], ["O", "8a", 0.125, 0.125, 0.125], ["Cl", "16g", 0.125, 0.125, 0.4232]], "relaxed_in": "r²SCAN+U (U = 3 eV on Cu)", "starting_structure": "a measured one from the Crystallography Open Database"}, "measured": ["The measured magnetic order is antiferromagnetic, in an incommensurate spiral, by neutron diffraction, at low temperature (quoted by Inosov, arXiv:1806.10967, 2018).", "A real order can be non-collinear, or repeat over a longer distance than any of the few arrangements that are calculated."], "ground_state": {"method": "r²SCAN+U", "program": "dft", "energy_above_hull_meV_per_atom": 0}, "notes_on_the_results": {"notes": ["By their coarse meshes of k-points, the list's energies can be several meV off.", "Spins are opposed in half of the Cu–Cu pairs at 3.05 Å and in half at 3.09 Å. The spins form (102) layers 1.0 Å apart, two up and two down.", "This is the lowest state found from 12 collinear starts. The list's distances and energies, per Cu, are from rougher runs with fewer k-points, on the structure relaxed from parallel spins. With the two compared states relaxed and with the full k-points, this state lies 13.5 meV per Cu below parallel spins. The list leaves out further states, from −4.6 up.", "The electrons with a U may settle in several states, and this is the lowest that a search found in this cell."]}}